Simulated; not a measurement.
{"formula": "Zr3IrAl3", "space_group": "Cmcm", "property": "relaxed structure and formation energy", "method": {"name": "r²SCAN", "program": "dft", "known_error": "On alloys and other crystals with few anions or none in our tests, it missed measured formation enthalpies by 0.05 eV per atom and volumes by 1.5% on average. Its competing phases and elements may have used any of our builds. Put on one zero, their energies agreed within 0.13 meV per atom in nine of ten, but about one magnetic run in fifty ended in another state."}, "notes": ["A learned potential took the relaxation's first steps, and DFT finished it. No distortion of lower symmetry was looked for, except any that an order of spins or orbitals brings, so the crystal may be unstable against one.", "The values with spin–orbit coupling rest on a further run, with no atom moved. All the others leave it out.", "The hull is built from a list of measured and predicted phases of these elements, in the same method. Most of those were relaxed by a learned potential and then loosely by DFT, which in a few left the potential's cell as it was.", "In our tests the cohesive energies of 22 transition metals missed by 0.4 eV per atom on average, and a compound carries its elements' errors in proportion.", "The states at the Fermi level are averaged over about 0.1 eV.", "A label such as Zr1 counts that element's sites, in the structure's order.", "The formation energy is relative to ω-Zr (lower in r²SCAN than its usual form), fcc Ir and fcc Al.", "Our list of phases has no other structure of this formula, so none was compared."], "values": {"formation_energy_eV_per_atom": -0.66, "energy_above_hull_meV_per_atom": 116, "cohesive_energy_eV_per_atom": 5.66, "band_gap_eV": 0.0, "states_at_fermi_level_per_eV_per_atom": 0.57, "unenhanced_sommerfeld_coefficient_mJ_per_K2_per_mol_of_atoms": 1.33, "density_g_per_cm3": 6.98, "volume_Å3_per_atom": 18.6, "magnetic_order": "none", "formation_energy_with_spin_orbit_eV_per_atom": -0.658, "band_gap_with_spin_orbit_eV": 0.0, "states_at_fermi_level_with_spin_orbit_per_eV_per_atom": 0.57, "dimensions_of_bonding": 3, "is_polar": false, "nearest_neighbours_Å": {"Ir–Al": 2.46, "Al–Al": 2.56, "Zr–Al": 2.84}, "neighbours": {"Zr1": "7 Al (1 at 2.84, 4 at 2.88 and 2 at 3.04 Å) and 6 Zr (4 at 3.44 and 2 at 3.46 Å)", "Zr2": "6 Al at 2.93 to 2.99 Å, 2 Ir at 2.95 Å and 6 Zr (2 at 3.38, 2 at 3.44 and 2 at 3.46 Å)", "Ir": "4 Al at 2.46 Å and 4 Zr at 2.95 Å", "Al1": "2 Al at 2.56 Å (108° apart) and 7 Zr (1 at 2.84, 4 at 2.95 and 2 at 3.04 Å)", "Al2": "2 Ir at 2.46 Å, 1 Al at 2.56 Å and 6 Zr at 2.88 to 2.99 Å"}, "shortest_distances_of_other_pairs_Å": {"Ir–Ir": 3.46}, "lowest_mixture_of_other_formulas": [{"formula": "Zr6Ir5Al7", "space_group": "P6_3/mcm", "share_of_atoms": 0.514, "formation_energy_eV_per_atom": -1.01, "structure_is_by_analogy": true}, {"formula": "Zr4Al3", "space_group": "P6/mmm", "share_of_atoms": 0.3, "formation_energy_eV_per_atom": -0.512, "structure_is_from": "the Materials Project"}, {"formula": "Zr6Al7", "space_group": "R-3m", "share_of_atoms": 0.186, "formation_energy_eV_per_atom": -0.558, "structure_is_by_analogy": true}], "energy_above_that_mixture_meV_per_atom": 116}, "structure": {"cell": {"a": 3.46, "b": 10.677, "c": 14.095}, "sites": [["Zr", "4c", 0, 0.0036, 0.25], ["Zr", "8f", 0, 0.3113, 0.5919], ["Ir", "4a", 0, 0, 0], ["Al", "4c", 0, 0.2693, 0.25], ["Al", "8f", 0, 0.4093, 0.1028]], "relaxed_in": "r²SCAN", "before_relaxation": {"source": "a calculated one from the Alexandria database", "space_group": "Cmcm", "cell": {"a": 3.477, "b": 10.699, "c": 14.133}, "sites": [["Zr", "4c", 0, 0.0032, 0.25], ["Zr", "8f", 0, 0.3114, 0.592], ["Ir", "4a", 0, 0, 0], ["Al", "4c", 0, 0.2679, 0.25], ["Al", "8f", 0, 0.4087, 0.1036]]}}, "notes_on_the_results": {"notes": ["No lower state came from starting with parallel or opposed spins."]}, "run_times": {"relaxation_and_ground_state": ["The learned potential PET-MAD, first guess at the structure, which DFT may not use (14 atoms): 26 s on 4 vCPUs (AMD EPYC).", "r²SCAN single point, 2 runs (14 atoms): 25 s (40 k-points, spin-polarised) and 36 s (180 k-points, light settings) on 4 vCPUs (Intel Xeon).", "r²SCAN single point, 9 runs: from 7 s (14 atoms, 180 k-points, spin-polarised, light settings) to 23 s (28 atoms, 90 k-points, spin-polarised, light settings) on 16 vCPUs, summing to 2.0 min.", "r²SCAN relaxation, 2 runs (14 atoms): 17 s (384 k-points, 5 steps) and 20 s (225 k-points, 6 steps) on 16 vCPUs (AMD EPYC).", "r²SCAN single point with band energies (14 atoms, 192 k-points, bands at 188 k-points): 12 s on 16 vCPUs (AMD EPYC).", "r²SCAN single point with density of states (14 atoms, 96 k-points, 768-point k-mesh for the density of states): 8 s on 16 vCPUs (AMD EPYC).", "r²SCAN+SOC single point with density of states (14 atoms, 96 k-points, 768-point k-mesh for the density of states): 31 s on 16 vCPUs (AMD EPYC).", "Together these used 61 vCPU-minutes."]}}